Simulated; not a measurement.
{"series": "the reactions of one O vacancy (at O234, a vacancy of O) in a stack of Al₂O₃ on Al₀.₂₅Ga₀.₇₅N(0001), by the reagent", "what_changes": "the reagent", "about": "These values are gathered from the members' own records, and the series may have further members that aren't given here. A pair of members is compared in the methods that have both. The methods disagree on it if two put it in opposite orders, each by more than any stated margin, and it's otherwise too close to tell if one is within that margin. Signs are counted likewise. A percentage is null where the mean size is within the margin. Agreement between methods doesn't show that they're right.", "quantities": [{"quantity": "the barrier from the start, in eV", "methods_and_checks": [{"for": ["H that leaves", "a proton that strips its H"], "about": "Plane-wave PAW DFT, with waves that fade out about a cutoff of 510 eV and end at 561, the one k-point (¼, ¼, ¼) and 0.01 eV of Gaussian smearing. A learned potential proposed each route, and r²SCAN and HSE06 each relaxed its ends and its elastic band, unless a member's note says otherwise. The other hybrids are single points on HSE06's path, and the other functionals on r²SCAN's. Each member has its own lowest route, so the partner atoms can differ, as well as what the series changes. A route has a start and an end. Each is this route's own local minimum, with the reactants or the products side by side, and their lowest form can lie well under it. Against 10 measured activation energies of H₂'s reaction with dangling bonds and of the H's loss, with zero-point terms, HSE06 was 0.35 eV off on average (16% of their size). That missed our marks, but beat predicting no change between like cases. The others' mean misses were: HISS 0.36 eV (17%), r²SCAN 0.39 eV (18%). At the Si and Ge of a channel, its barriers counted from H₂ in the gas were on average 0.33 eV too low (21%), and its energies to free an H atom 0.48 eV too high (18%). Some of the measured barriers count from H₂ dissolved in the oxide, which could move that first error by 0.1 eV (6%) either way. Those are all in Si, SiGe, SiC or SiO₂, and no other material's, passivant's or step's energy was checked. On Al₂O₃ on Al₀.₂₅Ga₀.₇₅N(0001): The disorder of so small a cell leaves a built-in field of about 0.6 V/nm in the film, in HSE06, which shifts its levels with depth. The Al₂O₃ has partly ordered, following the crystal, with its O in five planes, so it is no true glass, though its band edges are taken as the glass's."}, {"for": ["H₂"], "about": "Plane-wave PAW DFT, with waves that fade out about a cutoff of 510 eV and end at 561, the one k-point (¼, ¼, ¼) and 0.01 eV of Gaussian smearing. A learned potential proposed each route, and r²SCAN and HSE06 each relaxed its ends and its elastic band, unless a member's note says otherwise. The other hybrids are single points on HSE06's path, and the other functionals on r²SCAN's. Each member has its own lowest route, so the partner atoms can differ, as well as what the series changes. A route has a start and an end. Each is this route's own local minimum, with the reactants or the products side by side, and their lowest form can lie well under it. A site alone was relaxed once from the clean stack's structure, with no search for lower forms. Against 10 measured activation energies of H₂'s reaction with dangling bonds and of the H's loss, with zero-point terms, HSE06 was 0.35 eV off on average (16% of their size). That missed our marks, but beat predicting no change between like cases. The others' mean misses were: HISS 0.36 eV (17%), r²SCAN 0.39 eV (18%). At the Si and Ge of a channel, its barriers counted from H₂ in the gas were on average 0.33 eV too low (21%), and its energies to free an H atom 0.48 eV too high (18%). Some of the measured barriers count from H₂ dissolved in the oxide, which could move that first error by 0.1 eV (6%) either way. Those are all in Si, SiGe, SiC or SiO₂, and no other material's, passivant's or step's energy was checked. On Al₂O₃ on Al₀.₂₅Ga₀.₇₅N(0001): The disorder of so small a cell leaves a built-in field of about 0.6 V/nm in the film, in HSE06, which shifts its levels with depth. The Al₂O₃ has partly ordered, following the crystal, with its O in five planes, so it is no true glass, though its band edges are taken as the glass's."}], "members": [{"member": "H that leaves", "note": "The step is H in the O vacancy → the vacancy + H on a nearby anion, in a cell of charge +1.", "HSE06": 2.35, "HISS": 2.59, "r²SCAN": 2.4}, {"member": "H₂", "note": "The step is the O vacancy + H₂ → 2 H on its cations.", "HSE06": 0.43, "HISS": 0.48, "r²SCAN": 0.35, "r²SCAN+rVV10": 0.35, "RPBE": 0.46}, {"member": "a proton that strips its H", "note": "The step is H in the O vacancy + H on a nearby anion → the vacancy + H₂, in a cell of charge +2. In r²SCAN another route's end, with the products placed otherwise, lies 0.82 eV under this one's, so the barrier from there is that much higher.", "HSE06": 1.17, "HISS": 1.19, "r²SCAN": 1.09}], "agreement": {"margin": 0.05, "all methods": {"on_each_member's_sign": {"agree": 3, "disagree": 0}, "on_each_pair's_order": {"agree": 3, "disagree": 0}}, "HISS against HSE06": {"on_each_member's_sign": {"agree": 3, "disagree": 0}, "on_each_pair's_order": {"agree": 3, "disagree": 0}, "mean_difference": 0.103, "mean_absolute_difference_as_percent_of_the_mean_size": 7.8, "mean_absolute_difference_in_changes_between_members_as_percent_of_their_mean_size": 11.5}, "r²SCAN against HSE06": {"on_each_member's_sign": {"agree": 3, "disagree": 0}, "on_each_pair's_order": {"agree": 3, "disagree": 0}, "mean_difference": -0.0367, "mean_absolute_difference_as_percent_of_the_mean_size": 5.3, "mean_absolute_difference_in_changes_between_members_as_percent_of_their_mean_size": 6.8}}}, {"quantity": "the reverse barrier, in eV", "methods_and_checks": [{"for": ["H that leaves", "a proton that strips its H"], "about": "Plane-wave PAW DFT, with waves that fade out about a cutoff of 510 eV and end at 561, the one k-point (¼, ¼, ¼) and 0.01 eV of Gaussian smearing. A learned potential proposed each route, and r²SCAN and HSE06 each relaxed its ends and its elastic band, unless a member's note says otherwise. The other hybrids are single points on HSE06's path, and the other functionals on r²SCAN's. Each member has its own lowest route, so the partner atoms can differ, as well as what the series changes. A route has a start and an end. Each is this route's own local minimum, with the reactants or the products side by side, and their lowest form can lie well under it. Against 10 measured activation energies of H₂'s reaction with dangling bonds and of the H's loss, with zero-point terms, HSE06 was 0.35 eV off on average (16% of their size). That missed our marks, but beat predicting no change between like cases. The others' mean misses were: HISS 0.36 eV (17%), r²SCAN 0.39 eV (18%). At the Si and Ge of a channel, its barriers counted from H₂ in the gas were on average 0.33 eV too low (21%), and its energies to free an H atom 0.48 eV too high (18%). Some of the measured barriers count from H₂ dissolved in the oxide, which could move that first error by 0.1 eV (6%) either way. Those are all in Si, SiGe, SiC or SiO₂, and no other material's, passivant's or step's energy was checked. On Al₂O₃ on Al₀.₂₅Ga₀.₇₅N(0001): The disorder of so small a cell leaves a built-in field of about 0.6 V/nm in the film, in HSE06, which shifts its levels with depth. The Al₂O₃ has partly ordered, following the crystal, with its O in five planes, so it is no true glass, though its band edges are taken as the glass's."}, {"for": ["H₂"], "about": "Plane-wave PAW DFT, with waves that fade out about a cutoff of 510 eV and end at 561, the one k-point (¼, ¼, ¼) and 0.01 eV of Gaussian smearing. A learned potential proposed each route, and r²SCAN and HSE06 each relaxed its ends and its elastic band, unless a member's note says otherwise. The other hybrids are single points on HSE06's path, and the other functionals on r²SCAN's. Each member has its own lowest route, so the partner atoms can differ, as well as what the series changes. A route has a start and an end. Each is this route's own local minimum, with the reactants or the products side by side, and their lowest form can lie well under it. A site alone was relaxed once from the clean stack's structure, with no search for lower forms. Against 10 measured activation energies of H₂'s reaction with dangling bonds and of the H's loss, with zero-point terms, HSE06 was 0.35 eV off on average (16% of their size). That missed our marks, but beat predicting no change between like cases. The others' mean misses were: HISS 0.36 eV (17%), r²SCAN 0.39 eV (18%). At the Si and Ge of a channel, its barriers counted from H₂ in the gas were on average 0.33 eV too low (21%), and its energies to free an H atom 0.48 eV too high (18%). Some of the measured barriers count from H₂ dissolved in the oxide, which could move that first error by 0.1 eV (6%) either way. Those are all in Si, SiGe, SiC or SiO₂, and no other material's, passivant's or step's energy was checked. On Al₂O₃ on Al₀.₂₅Ga₀.₇₅N(0001): The disorder of so small a cell leaves a built-in field of about 0.6 V/nm in the film, in HSE06, which shifts its levels with depth. The Al₂O₃ has partly ordered, following the crystal, with its O in five planes, so it is no true glass, though its band edges are taken as the glass's."}], "members": [{"member": "H that leaves", "note": "The step is H in the O vacancy → the vacancy + H on a nearby anion, in a cell of charge +1.", "HSE06": 0.28, "HISS": 0.33, "r²SCAN": 0.21}, {"member": "H₂", "note": "The step is the O vacancy + H₂ → 2 H on its cations.", "HSE06": 2.31, "HISS": 2.56, "r²SCAN": 2.3, "r²SCAN+rVV10": 2.27, "RPBE": 2.02}, {"member": "a proton that strips its H", "note": "The step is H in the O vacancy + H on a nearby anion → the vacancy + H₂, in a cell of charge +2. In r²SCAN another route's end, with the products placed otherwise, lies 0.82 eV under this one's, so the barrier from there is that much higher.", "HSE06": 0.6, "HISS": 0.59, "r²SCAN": 0.57}], "agreement": {"margin": 0.05, "all methods": {"on_each_member's_sign": {"agree": 3, "disagree": 0}, "on_each_pair's_order": {"agree": 3, "disagree": 0}}, "HISS against HSE06": {"on_each_member's_sign": {"agree": 3, "disagree": 0}, "on_each_pair's_order": {"agree": 3, "disagree": 0}, "mean_difference": 0.0967, "mean_absolute_difference_as_percent_of_the_mean_size": 9.7, "mean_absolute_difference_in_changes_between_members_as_percent_of_their_mean_size": 12.8}, "r²SCAN against HSE06": {"on_each_member's_sign": {"agree": 3, "disagree": 0}, "on_each_pair's_order": {"agree": 3, "disagree": 0}, "mean_difference": -0.0367, "mean_absolute_difference_as_percent_of_the_mean_size": 3.4, "mean_absolute_difference_in_changes_between_members_as_percent_of_their_mean_size": 3.0}}}, {"quantity": "the reaction energy, in eV", "methods_and_checks": [{"for": ["H that leaves", "a proton that strips its H"], "about": "Plane-wave PAW DFT, with waves that fade out about a cutoff of 510 eV and end at 561, the one k-point (¼, ¼, ¼) and 0.01 eV of Gaussian smearing. A learned potential proposed each route, and r²SCAN and HSE06 each relaxed its ends and its elastic band, unless a member's note says otherwise. The other hybrids are single points on HSE06's path, and the other functionals on r²SCAN's. Each member has its own lowest route, so the partner atoms can differ, as well as what the series changes. A route has a start and an end. Each is this route's own local minimum, with the reactants or the products side by side, and their lowest form can lie well under it. Against 10 measured activation energies of H₂'s reaction with dangling bonds and of the H's loss, with zero-point terms, HSE06 was 0.35 eV off on average (16% of their size). That missed our marks, but beat predicting no change between like cases. The others' mean misses were: HISS 0.36 eV (17%), r²SCAN 0.39 eV (18%). At the Si and Ge of a channel, its barriers counted from H₂ in the gas were on average 0.33 eV too low (21%), and its energies to free an H atom 0.48 eV too high (18%). Some of the measured barriers count from H₂ dissolved in the oxide, which could move that first error by 0.1 eV (6%) either way. Those are all in Si, SiGe, SiC or SiO₂, and no other material's, passivant's or step's energy was checked. On Al₂O₃ on Al₀.₂₅Ga₀.₇₅N(0001): The disorder of so small a cell leaves a built-in field of about 0.6 V/nm in the film, in HSE06, which shifts its levels with depth. The Al₂O₃ has partly ordered, following the crystal, with its O in five planes, so it is no true glass, though its band edges are taken as the glass's."}, {"for": ["H₂"], "about": "Plane-wave PAW DFT, with waves that fade out about a cutoff of 510 eV and end at 561, the one k-point (¼, ¼, ¼) and 0.01 eV of Gaussian smearing. A learned potential proposed each route, and r²SCAN and HSE06 each relaxed its ends and its elastic band, unless a member's note says otherwise. The other hybrids are single points on HSE06's path, and the other functionals on r²SCAN's. Each member has its own lowest route, so the partner atoms can differ, as well as what the series changes. A route has a start and an end. Each is this route's own local minimum, with the reactants or the products side by side, and their lowest form can lie well under it. A site alone was relaxed once from the clean stack's structure, with no search for lower forms. Against 10 measured activation energies of H₂'s reaction with dangling bonds and of the H's loss, with zero-point terms, HSE06 was 0.35 eV off on average (16% of their size). That missed our marks, but beat predicting no change between like cases. The others' mean misses were: HISS 0.36 eV (17%), r²SCAN 0.39 eV (18%). At the Si and Ge of a channel, its barriers counted from H₂ in the gas were on average 0.33 eV too low (21%), and its energies to free an H atom 0.48 eV too high (18%). Some of the measured barriers count from H₂ dissolved in the oxide, which could move that first error by 0.1 eV (6%) either way. Those are all in Si, SiGe, SiC or SiO₂, and no other material's, passivant's or step's energy was checked. On Al₂O₃ on Al₀.₂₅Ga₀.₇₅N(0001): The disorder of so small a cell leaves a built-in field of about 0.6 V/nm in the film, in HSE06, which shifts its levels with depth. The Al₂O₃ has partly ordered, following the crystal, with its O in five planes, so it is no true glass, though its band edges are taken as the glass's."}], "members": [{"member": "H that leaves", "note": "The step is H in the O vacancy → the vacancy + H on a nearby anion, in a cell of charge +1.", "HSE06": 2.06, "HISS": 2.26, "r²SCAN": 2.2}, {"member": "H₂", "note": "The step is the O vacancy + H₂ → 2 H on its cations.", "HSE06": -1.88, "HISS": -2.09, "r²SCAN": -1.95, "r²SCAN+rVV10": -1.92, "RPBE": -1.56}, {"member": "a proton that strips its H", "note": "The step is H in the O vacancy + H on a nearby anion → the vacancy + H₂, in a cell of charge +2. In r²SCAN another route's end, with the products placed otherwise, lies 0.82 eV under this one's, so the barrier from there is that much higher.", "HSE06": 0.57, "HISS": 0.6, "r²SCAN": 0.52}], "agreement": {"margin": 0.05, "all methods": {"on_each_member's_sign": {"agree": 3, "disagree": 0}, "on_each_pair's_order": {"agree": 3, "disagree": 0}}, "HISS against HSE06": {"on_each_member's_sign": {"agree": 3, "disagree": 0}, "on_each_pair's_order": {"agree": 3, "disagree": 0}, "mean_difference": 0.00667, "mean_absolute_difference_as_percent_of_the_mean_size": 9.8, "mean_absolute_difference_in_changes_between_members_as_percent_of_their_mean_size": 10.4}, "r²SCAN against HSE06": {"on_each_member's_sign": {"agree": 3, "disagree": 0}, "on_each_pair's_order": {"agree": 3, "disagree": 0}, "mean_difference": 0.00667, "mean_absolute_difference_as_percent_of_the_mean_size": 5.8, "mean_absolute_difference_in_changes_between_members_as_percent_of_their_mean_size": 5.3}}}]}